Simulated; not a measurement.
{"formula": "Cu3Ta7O19", "space_group": "P6_3/m", "property": "Bader charges", "method": {"name": "r²SCAN, with Bader's analysis of the density", "program": "our DFT code", "known_error": "In our tests on over 100 crystals, our DFT code's and VASP's mean charges of an element differed by 0.01 e in the median, and by about 0.3 e at most, in perchlorates, where our DFT code's match a calculation with all the electrons."}, "notes": ["Sites are numbered by element in the order of the structure's list, and are given only where an element's atoms differ by 0.05 e or more.", "A Bader charge is not an oxidation state: in a salt it's usually smaller, and in an alloy it also counts how the atoms share the space.", "Our own script averages the atoms' charges, and gives any maximum of the density on a bond between two like atoms of a non-metal or metalloid to those atoms.", "The values leave out spin–orbit coupling.", "The remaining notes are on the crystal's structure and ground state.", "r²SCAN binds monovalent Cu in oxides too weakly against divalent Cu and the metal, by about 0.1 eV for each Cu atom in our test against measurement. So it makes Cu₂O unstable against CuO and Cu, though the real one is stable.", "r²SCAN puts Cu's and Ag's filled d levels too high, so such a compound's gap is typically 0.8 to 1.5 eV too narrow, and can close."], "values": {"mean_charges_e": {"Cu": 0.7, "Ta": 3.07, "O": -1.24}, "charges_of_unlike_sites_e": {"O1": -1.25, "O2": -1.26, "O3": -1.18, "O4": -1.27, "O5": -1.24}, "mean_basin_volumes_Å3": {"Cu": 14.7, "Ta": 8.9, "O": 12.3}}, "structure": {"cell": {"a": 6.229, "c": 20.213}, "sites": [["Cu", "6g", 0.5, 0, 0], ["Ta", "2b", 0, 0, 0], ["Ta", "12i", 0.0295, 0.3354, 0.1566], ["O", "4e", 0, 0, 0.1623], ["O", "4f", "1/3", "2/3", 0.1376], ["O", "6h", 0.0749, 0.362, 0.25], ["O", "12i", 0.029, 0.2773, 0.0563], ["O", "12i", 0.0855, 0.4196, 0.6543]], "relaxed_in": "r²SCAN", "starting_structure": "a calculated one from the Materials Project"}, "ground_state": {"method": "r²SCAN", "program": "our DFT code", "energy_above_hull_meV_per_atom": 20, "magnetic_order": "none"}, "run_times": {"this_property": ["Our DFT code, r²SCAN single point with Bader charges (58 atoms, 72 k-points): 44 s on 16 vCPUs (AMD EPYC)."]}}